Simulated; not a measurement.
{"series": "dissociative adsorption, as the crystal changes (reaction: GeH₄(g) → GeH₃* + H*; face: (001)-2×1; cover of the other sites: none; site: the two atoms of one dimer; strain: strained by −1.5% in its plane)", "what_changes": "the crystal", "about": "These values are gathered from the members' own records, and the series may have further members that aren't given here. A pair of members is compared in the methods that have both. The methods disagree on it if two put it in opposite orders, each by more than any stated margin, and it's otherwise too close to tell if one is within that margin. Signs are counted likewise. A percentage is null where the mean size is within the margin. Agreement between methods doesn't show that they're right.", "quantities": [{"quantity": "the barrier from the lowest earlier minimum on the surface to the saddle, in eV", "methods_and_checks": ["Plane-wave PAW DFT on slabs in the DFT code, with no zero-point terms. A learned potential proposed the structures, r²SCAN+rVV10 converged them, and any other method is a single point on those. This sort of step missed our check against measurements. Against 3 measured activation energies of hydrides' and HCl's sticking on Si(001) and Ge(001), with zero-point terms added and the lowest of our mechanisms for each, r²SCAN+rVV10 was off by 0.33 eV on average (98% of their mean size), and too low in each. On the same structures the error was 0.26 eV (77%) in HSE06-D3(BJ), 0.21 eV (62%) in rev-vdW-DF2, 0.19 eV (57%) in RPBE. An apparent activation energy of sticking is only a rough measure of the saddle's energy from the gas. RPBE has no dispersion term, so can put a state that dispersion binds, as it does a large adsorbed molecule, far too high. The methods' agreement is therefore also counted without it."], "members": [{"member": "Ge, at the two atoms of one dimer (bare Ge and bare Ge)", "r²SCAN+rVV10": 0.65, "HSE06-D3(BJ)": 0.75, "rev-vdW-DF2": 0.7, "RPBE": 0.6}, {"member": "Si, at the two atoms of one dimer (bare Si and bare Si)", "r²SCAN+rVV10": 0.36, "HSE06-D3(BJ)": 0.37, "rev-vdW-DF2": 0.38, "RPBE": 0.38}], "agreement": {"margin": 0.03, "all methods but RPBE": {"on_each_member's_sign": {"agree": 2, "disagree": 0}, "on_each_pair's_order": {"agree": 1, "disagree": 0}}, "all methods": {"on_each_member's_sign": {"agree": 2, "disagree": 0}, "on_each_pair's_order": {"agree": 1, "disagree": 0}}, "HSE06-D3(BJ) against r²SCAN+rVV10": {"on_each_member's_sign": {"agree": 2, "disagree": 0}, "on_each_pair's_order": {"agree": 1, "disagree": 0}, "mean_difference": 0.055, "mean_absolute_difference_as_percent_of_the_mean_size": 10.9, "mean_absolute_difference_in_changes_between_members_as_percent_of_their_mean_size": 31.0}, "rev-vdW-DF2 against r²SCAN+rVV10": {"on_each_member's_sign": {"agree": 2, "disagree": 0}, "on_each_pair's_order": {"agree": 1, "disagree": 0}, "mean_difference": 0.035, "mean_absolute_difference_as_percent_of_the_mean_size": 6.9, "mean_absolute_difference_in_changes_between_members_as_percent_of_their_mean_size": 10.3}, "RPBE against r²SCAN+rVV10": {"on_each_member's_sign": {"agree": 2, "disagree": 0}, "on_each_pair's_order": {"agree": 1, "disagree": 0}, "mean_difference": -0.015, "mean_absolute_difference_as_percent_of_the_mean_size": 6.9, "mean_absolute_difference_in_changes_between_members_as_percent_of_their_mean_size": 24.1}}}, {"quantity": "the largest rise on the whole way from the reactants to the products, any desorption included, in eV", "methods_and_checks": ["Plane-wave PAW DFT on slabs in the DFT code, with no zero-point terms. A learned potential proposed the structures, r²SCAN+rVV10 converged them, and any other method is a single point on those. This sort of step missed our check against measurements. Against 3 measured activation energies of hydrides' and HCl's sticking on Si(001) and Ge(001), with zero-point terms added and the lowest of our mechanisms for each, r²SCAN+rVV10 was off by 0.33 eV on average (98% of their mean size), and too low in each. On the same structures the error was 0.26 eV (77%) in HSE06-D3(BJ), 0.21 eV (62%) in rev-vdW-DF2, 0.19 eV (57%) in RPBE. An apparent activation energy of sticking is only a rough measure of the saddle's energy from the gas. RPBE has no dispersion term, so can put a state that dispersion binds, as it does a large adsorbed molecule, far too high. The methods' agreement is therefore also counted without it."], "members": [{"member": "Ge, at the two atoms of one dimer (bare Ge and bare Ge)", "r²SCAN+rVV10": 0.65, "HSE06-D3(BJ)": 0.75, "rev-vdW-DF2": 0.7, "RPBE": 0.79}, {"member": "Si, at the two atoms of one dimer (bare Si and bare Si)", "r²SCAN+rVV10": 0.36, "HSE06-D3(BJ)": 0.37, "rev-vdW-DF2": 0.38, "RPBE": 0.38}], "agreement": {"margin": 0.03, "all methods but RPBE": {"on_each_member's_sign": {"agree": 2, "disagree": 0}, "on_each_pair's_order": {"agree": 1, "disagree": 0}}, "all methods": {"on_each_member's_sign": {"agree": 2, "disagree": 0}, "on_each_pair's_order": {"agree": 1, "disagree": 0}}, "HSE06-D3(BJ) against r²SCAN+rVV10": {"on_each_member's_sign": {"agree": 2, "disagree": 0}, "on_each_pair's_order": {"agree": 1, "disagree": 0}, "mean_difference": 0.055, "mean_absolute_difference_as_percent_of_the_mean_size": 10.9, "mean_absolute_difference_in_changes_between_members_as_percent_of_their_mean_size": 31.0}, "rev-vdW-DF2 against r²SCAN+rVV10": {"on_each_member's_sign": {"agree": 2, "disagree": 0}, "on_each_pair's_order": {"agree": 1, "disagree": 0}, "mean_difference": 0.035, "mean_absolute_difference_as_percent_of_the_mean_size": 6.9, "mean_absolute_difference_in_changes_between_members_as_percent_of_their_mean_size": 10.3}, "RPBE against r²SCAN+rVV10": {"on_each_member's_sign": {"agree": 2, "disagree": 0}, "on_each_pair's_order": {"agree": 1, "disagree": 0}, "mean_difference": 0.08, "mean_absolute_difference_as_percent_of_the_mean_size": 15.8, "mean_absolute_difference_in_changes_between_members_as_percent_of_their_mean_size": 41.4}}}, {"quantity": "the saddle's energy from the gas, in eV", "methods_and_checks": ["Plane-wave PAW DFT on slabs in the DFT code, with no zero-point terms. A learned potential proposed the structures, r²SCAN+rVV10 converged them, and any other method is a single point on those. This sort of step missed our check against measurements. Against 3 measured activation energies of hydrides' and HCl's sticking on Si(001) and Ge(001), with zero-point terms added and the lowest of our mechanisms for each, r²SCAN+rVV10 was off by 0.33 eV on average (98% of their mean size), and too low in each. On the same structures the error was 0.26 eV (77%) in HSE06-D3(BJ), 0.21 eV (62%) in rev-vdW-DF2, 0.19 eV (57%) in RPBE. An apparent activation energy of sticking is only a rough measure of the saddle's energy from the gas. RPBE has no dispersion term, so can put a state that dispersion binds, as it does a large adsorbed molecule, far too high. The methods' agreement is therefore also counted without it."], "members": [{"member": "Ge, at the two atoms of one dimer (bare Ge and bare Ge)", "r²SCAN+rVV10": 0.26, "HSE06-D3(BJ)": 0.25, "rev-vdW-DF2": 0.41, "RPBE": 0.79}, {"member": "Si, at the two atoms of one dimer (bare Si and bare Si)", "r²SCAN+rVV10": -0.1, "HSE06-D3(BJ)": -0.18, "rev-vdW-DF2": -0.02, "RPBE": 0.35}], "agreement": {"margin": 0.03, "all methods but RPBE": {"on_each_member's_sign": {"agree": 1, "disagree": 0, "too_close_to_tell": 1}, "on_each_pair's_order": {"agree": 1, "disagree": 0}}, "all methods": {"on_each_member's_sign": {"agree": 1, "disagree": 1}, "on_each_pair's_order": {"agree": 1, "disagree": 0}}, "HSE06-D3(BJ) against r²SCAN+rVV10": {"on_each_member's_sign": {"agree": 2, "disagree": 0}, "on_each_pair's_order": {"agree": 1, "disagree": 0}, "mean_difference": -0.045, "mean_absolute_difference_as_percent_of_the_mean_size": 25.0, "mean_absolute_difference_in_changes_between_members_as_percent_of_their_mean_size": 19.4}, "rev-vdW-DF2 against r²SCAN+rVV10": {"on_each_member's_sign": {"agree": 1, "disagree": 0, "too_close_to_tell": 1}, "on_each_pair's_order": {"agree": 1, "disagree": 0}, "mean_difference": 0.115, "mean_absolute_difference_as_percent_of_the_mean_size": 63.9, "mean_absolute_difference_in_changes_between_members_as_percent_of_their_mean_size": 19.4}, "RPBE against r²SCAN+rVV10": {"on_each_member's_sign": {"agree": 1, "disagree": 1}, "on_each_pair's_order": {"agree": 1, "disagree": 0}, "mean_difference": 0.49, "mean_absolute_difference_as_percent_of_the_mean_size": 272.2, "mean_absolute_difference_in_changes_between_members_as_percent_of_their_mean_size": 22.2}}}, {"quantity": "the adsorption energy, in eV", "methods_and_checks": ["Plane-wave PAW DFT on slabs in the DFT code, with no zero-point terms. A learned potential proposed the structures, r²SCAN+rVV10 converged them, and any other method is a single point on those. This sort of step missed our check against measurements. Against 3 measured activation energies of hydrides' and HCl's sticking on Si(001) and Ge(001), with zero-point terms added and the lowest of our mechanisms for each, r²SCAN+rVV10 was off by 0.33 eV on average (98% of their mean size), and too low in each. On the same structures the error was 0.26 eV (77%) in HSE06-D3(BJ), 0.21 eV (62%) in rev-vdW-DF2, 0.19 eV (57%) in RPBE. An apparent activation energy of sticking is only a rough measure of the saddle's energy from the gas. RPBE has no dispersion term, so can put a state that dispersion binds, as it does a large adsorbed molecule, far too high. The methods' agreement is therefore also counted without it."], "members": [{"member": "Ge, at the two atoms of one dimer (bare Ge and bare Ge)", "r²SCAN+rVV10": -0.39, "HSE06-D3(BJ)": -0.5, "rev-vdW-DF2": -0.3, "RPBE": 0.19}, {"member": "Si, at the two atoms of one dimer (bare Si and bare Si)", "r²SCAN+rVV10": -0.46, "HSE06-D3(BJ)": -0.56, "rev-vdW-DF2": -0.41, "RPBE": -0.03}], "agreement": {"margin": 0.03, "all methods but RPBE": {"on_each_member's_sign": {"agree": 2, "disagree": 0}, "on_each_pair's_order": {"agree": 1, "disagree": 0}}, "all methods": {"on_each_member's_sign": {"agree": 0, "disagree": 1, "too_close_to_tell": 1}, "on_each_pair's_order": {"agree": 1, "disagree": 0}}, "HSE06-D3(BJ) against r²SCAN+rVV10": {"on_each_member's_sign": {"agree": 2, "disagree": 0}, "on_each_pair's_order": {"agree": 1, "disagree": 0}, "mean_difference": -0.105, "mean_absolute_difference_as_percent_of_the_mean_size": 24.7, "mean_absolute_difference_in_changes_between_members_as_percent_of_their_mean_size": 14.3}, "rev-vdW-DF2 against r²SCAN+rVV10": {"on_each_member's_sign": {"agree": 2, "disagree": 0}, "on_each_pair's_order": {"agree": 1, "disagree": 0}, "mean_difference": 0.07, "mean_absolute_difference_as_percent_of_the_mean_size": 16.5, "mean_absolute_difference_in_changes_between_members_as_percent_of_their_mean_size": 57.1}, "RPBE against r²SCAN+rVV10": {"on_each_member's_sign": {"agree": 0, "disagree": 1, "too_close_to_tell": 1}, "on_each_pair's_order": {"agree": 1, "disagree": 0}, "mean_difference": 0.505, "mean_absolute_difference_as_percent_of_the_mean_size": 118.8, "mean_absolute_difference_in_changes_between_members_as_percent_of_their_mean_size": 214.3}}}, {"quantity": "the reaction energy, in eV", "methods_and_checks": ["Plane-wave PAW DFT on slabs in the DFT code, with no zero-point terms. A learned potential proposed the structures, r²SCAN+rVV10 converged them, and any other method is a single point on those. This sort of step missed our check against measurements. Against 3 measured activation energies of hydrides' and HCl's sticking on Si(001) and Ge(001), with zero-point terms added and the lowest of our mechanisms for each, r²SCAN+rVV10 was off by 0.33 eV on average (98% of their mean size), and too low in each. On the same structures the error was 0.26 eV (77%) in HSE06-D3(BJ), 0.21 eV (62%) in rev-vdW-DF2, 0.19 eV (57%) in RPBE. An apparent activation energy of sticking is only a rough measure of the saddle's energy from the gas. RPBE has no dispersion term, so can put a state that dispersion binds, as it does a large adsorbed molecule, far too high. The methods' agreement is therefore also counted without it."], "members": [{"member": "Ge, at the two atoms of one dimer (bare Ge and bare Ge)", "r²SCAN+rVV10": -1.66, "HSE06-D3(BJ)": -1.73, "rev-vdW-DF2": -1.3, "RPBE": -0.93}, {"member": "Si, at the two atoms of one dimer (bare Si and bare Si)", "r²SCAN+rVV10": -2.38, "HSE06-D3(BJ)": -2.44, "rev-vdW-DF2": -2.15, "RPBE": -1.76}], "agreement": {"margin": 0.03, "all methods but RPBE": {"on_each_member's_sign": {"agree": 2, "disagree": 0}, "on_each_pair's_order": {"agree": 1, "disagree": 0}}, "all methods": {"on_each_member's_sign": {"agree": 2, "disagree": 0}, "on_each_pair's_order": {"agree": 1, "disagree": 0}}, "HSE06-D3(BJ) against r²SCAN+rVV10": {"on_each_member's_sign": {"agree": 2, "disagree": 0}, "on_each_pair's_order": {"agree": 1, "disagree": 0}, "mean_difference": -0.065, "mean_absolute_difference_as_percent_of_the_mean_size": 3.2, "mean_absolute_difference_in_changes_between_members_as_percent_of_their_mean_size": 1.4}, "rev-vdW-DF2 against r²SCAN+rVV10": {"on_each_member's_sign": {"agree": 2, "disagree": 0}, "on_each_pair's_order": {"agree": 1, "disagree": 0}, "mean_difference": 0.295, "mean_absolute_difference_as_percent_of_the_mean_size": 14.6, "mean_absolute_difference_in_changes_between_members_as_percent_of_their_mean_size": 18.1}, "RPBE against r²SCAN+rVV10": {"on_each_member's_sign": {"agree": 2, "disagree": 0}, "on_each_pair's_order": {"agree": 1, "disagree": 0}, "mean_difference": 0.675, "mean_absolute_difference_as_percent_of_the_mean_size": 33.4, "mean_absolute_difference_in_changes_between_members_as_percent_of_their_mean_size": 15.3}}}]}